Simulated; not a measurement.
{"formula": "Ti4Nb2In3C3", "space_group": "C2/c", "property": "electric field gradients and quadrupole couplings", "method": {"name": "r²SCAN", "program": "dft", "known_error": "In our tests on 74 crystals, 83 quadrupole couplings of various elements lay typically 10% from the measured ones, and within 25% four times in five, though small ones can be far off."}, "notes": ["The gradients are for atoms at rest. Vzz is the tensor's principal value of largest size. A coupling is the size of eQVzz/h, for the isotope's tabulated quadrupole moment Q (Stone, IAEA, INDC(NDS)-0833, 2021). A site's number counts its element's sites in the structure's order.", "Spin–orbit coupling is left out, which can move the gradients at and beside In. In our tests it moved some heavy elements' by next to nothing, and Bi's in Bi₂Se₃ by over half."], "caution": "Some of these results are doubtful; see the notes after them.", "structure": {"cell": {"a": 9.468, "b": 5.469, "c": 14.515, "beta": 102.54}, "sites": [["Ti", "8f", 0.1098, 0.0811, 0.0795], ["Ti", "8f", 0.2225, 0.0846, 0.4204], ["Nb", "8f", 0.0575, 0.4158, 0.9194], ["In", "4e", 0, 0.9205, 0.25], ["In", "8f", 0.1686, 0.4142, 0.2497], ["C", "4c", 0.25, 0.25, 0], ["C", "8f", 0.0844, 0.2465, 0.5]], "relaxed_in": "r²SCAN", "starting_structure": "a calculated one from the Open Quantum Materials Database"}, "values": {"sites": {"Ti1": {"Vzz_1e21_V_per_m2": 2.46, "asymmetry": 0.11, "isotope": "49Ti", "quadrupole_coupling_size_MHz": 14.7, "highest_NQR_line_MHz": 3.15}, "Ti2": {"Vzz_1e21_V_per_m2": 2.44, "asymmetry": 0.11, "isotope": "49Ti", "quadrupole_coupling_size_MHz": 14.5, "highest_NQR_line_MHz": 3.11}, "Nb": {"Vzz_1e21_V_per_m2": 5.38, "asymmetry": 0.14, "isotope": "93Nb", "quadrupole_coupling_size_MHz": 41.7, "highest_NQR_line_MHz": 6.93}, "In1": {"Vzz_1e21_V_per_m2": -22.9, "asymmetry": 0.02, "Vzz_axis": "at 37° to its shortest bond (to Ti)", "isotope": "115In", "quadrupole_coupling_size_MHz": 427, "highest_NQR_line_MHz": 71.1}, "In2": {"Vzz_1e21_V_per_m2": -22.8, "asymmetry": 0.02, "Vzz_axis": "at 37° to its shortest bond (to Ti)", "isotope": "115In", "quadrupole_coupling_size_MHz": 425, "highest_NQR_line_MHz": 70.8}, "C1": {"Vzz_1e21_V_per_m2": -0.39, "asymmetry": 0.73}, "C2": {"Vzz_1e21_V_per_m2": 0.19, "asymmetry": 0.07}}}, "ground_state": {"method": "r²SCAN", "program": "dft", "energy_above_hull_meV_per_atom": 4, "magnetic_order": "none"}, "notes_on_the_results": {"notes": ["By Löwdin's projections, In1's p orbital along the axis of Vzz holds 1.05 electrons, and the two across it 0.65 each on average; In2's p orbital along the axis of Vzz holds 1.05 electrons, and the two across it 0.65 each on average. These counts move charge from anions to cations, so they compare only between sites with like neighbours, and to about 0.03 electron. In our tests such counts followed large changes of a gradient, but not always those of about 10%.", "At Ti1, Ti2, Nb, C1 and C2, a coarser mesh of k-points may change the gradient by up to a quarter, or by 0.04 × 10²¹ V/m² where it is small."]}, "run_times": {"this_property": ["r²SCAN single point with electric field gradients, 2 runs (24 atoms): 32 s (243 k-points) and 61 s (576 k-points) on 16 vCPUs (Intel Xeon).", "r²SCAN single point (24 atoms, 243 k-points): 21 s on 16 vCPUs (AMD EPYC).", "Together these used 30 vCPU-minutes."]}}